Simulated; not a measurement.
{"formula": "Ca4IrO6", "space_group": "R-3c", "property": "lattice thermal conductivity", "of": {"temperature_K": 600}, "method": {"name": "the phonons' Boltzmann equation with three-phonon, four-phonon and isotope scattering but none by electrons or spins, and wave-like tunnelling between branches, on forces from r²SCAN", "program": "The DFT code, phono3py 4.13 and FourPhonon 1.3, with our own scripts for the force constants", "known_error": "In our test of r²SCAN near 300 K on 7 crystals with such strongly damped phonons, it was typically a factor of 1.4 from the measured value, and mostly too low. None of those was a metal or a magnet, or held hydrogen."}, "notes": ["The conductivity is a mean over directions, for the perfect lattice as it is at 0 K, whether or not that survives to this temperature.", "The force constants were fitted to the forces in 64 randomly displaced supercells, without the long-range forces of Born charges, which need a gap.", "In r²SCAN the crystal has no gap, or one of under 0.1 eV. Heat that electrons carry, which is most of a good metal's, is left out, and so is their scattering of phonons. In our test, InAs, InSb and black phosphorus, whose calculated gaps are under 0.1 eV, came within 13% of their measured conductivities. Cu, TiC and θ-TaN came within 15% of the lattice's part in published calculations that have that scattering, but W was 4 times as high. Al was about 2 to 3.5 times as high as published even without it. TiN, HfN, TaC and NbC, which were checked for their high values, were 4 to 9 times as high as published lattice parts.", "The strongest bonds set the cubic forces' share, which says little of a loosely held atom.", "The carriers' medians are weighted by the heat that each mode carries, and that of the free path needn't be the product of the other two. These medians follow whichever modes still carry the heat, so more scattering can raise them.", "Branches are counted from the lowest at each wavevector.", "The phonons' mesh has 375 wavevectors, and a listed mode's share of the heat is that of all its equivalent wavevectors together. The modes nearest Γ also stand for the longer waves that the mesh misses, so their shares, and those of the lowest frequencies, depend on the mesh.", "Tunnelling between branches is in the conductivity, and is left out of the shares of the heat and of the medians. Tunnelling isn't calculated again for any figure in grains, with one isotope or without four-phonon scattering.", "The grains' walls are taken to scatter every phonon.", "The heat capacity and the diffusivity too are the vibrations' alone.", "The supercells' electrons are smeared by 0.2 eV, which weakens any anomaly that comes from the Fermi surface.", "Wavevectors q are in the reciprocal axes of the conventional cell.", "The values leave out spin–orbit coupling.", "The remaining notes are on the crystal's structure and ground state.", "The ground state's two gaps alone don't show whether spin–orbit coupling has inverted the bands.", "Without a U, r²SCAN can turn an insulating oxide or halide with moments into a metal.", "The magnetic orders were compared without spin–orbit coupling, which is strong on Ir, and can change which is lowest.", "r²SCAN can give a metal moments that are too large, or that the real one lacks, and can choose the wrong order."], "caution": "Some of these results are doubtful; see the notes after them.", "structure": {"cell": {"a": 9.328, "c": 11.144}, "sites": [["Ca", "6a", 0, 0, 0.25], ["Ca", "18e", 0.3615, 0, 0.25], ["Ir", "6b", 0, 0, 0], ["O", "36f", 0.0321, 0.1918, 0.3959]], "relaxed_in": "r²SCAN", "starting_structure": "a measured one from the Crystallography Open Database"}, "values": {"conductivity_W_per_m_K": 2.2, "conductivity_by_axis_W_per_m_K": {"a": 1.8, "b": 1.8, "c": 3.0}, "isotopically_pure_conductivity_W_per_m_K": 2.2, "conductivity_in_100_nm_grains_W_per_m_K": 2.0, "lattice_thermal_diffusivity_mm2_per_s": 0.71, "isochoric_heat_capacity_MJ_per_m3_K": 3.09, "heat_carriers": {"median_free_path_nm": 8.1, "median_speed_km_per_s": 3.1, "median_lifetime_ps": 1.9, "percent_of_heat_capacity_that_carries_half_the_heat": 0.97}, "frequency_below_which_heat_is_carried_cm-1": {"50%": 75, "90%": 269}, "percent_of_heat_by_frequency_cm-1": {"0 to 50": 29, "50 to 100": 37, "100 to 150": 17, "150 to 200": 4, "200 to 250": 2, "250 to 300": 3, "300 to 350": 2, "350 to 400": 1, "400 to 450": 0, "450 to 500": 1, "over 500": 4}, "percent_of_heat_by_branch": {"1": 17, "2": 22, "3": 25, "4": 8, "5": 4, "6": 4, "7 to 66": 20}, "modes_that_carry_the_most_heat": [{"branch": 3, "at": "q = (1/5, 0, 0)", "equivalent_wavevectors": 6, "frequency_cm-1": 45, "speed_km_per_s": 5.3, "lifetime_ps": 6.0, "percent_of_heat": 5.1}, {"branch": 3, "at": "q = (0, 0, 1/5)", "equivalent_wavevectors": 2, "frequency_cm-1": 42, "speed_km_per_s": 6.9, "lifetime_ps": 12, "percent_of_heat": 4.1}, {"branch": 3, "at": "q = (0, 1/5, 1/5)", "equivalent_wavevectors": 6, "frequency_cm-1": 60, "speed_km_per_s": 5.9, "lifetime_ps": 4.2, "percent_of_heat": 3.5}, {"branch": 3, "at": "q = (1/5, 0, 1/5)", "equivalent_wavevectors": 6, "frequency_cm-1": 62, "speed_km_per_s": 6.0, "lifetime_ps": 3.4, "percent_of_heat": 2.9}, {"branch": 2, "at": "q = (1/5, 0, 0)", "equivalent_wavevectors": 6, "frequency_cm-1": 29, "speed_km_per_s": 3.5, "lifetime_ps": 7.8, "percent_of_heat": 2.8}, {"branch": 1, "at": "q = (1/5, 0, 0)", "equivalent_wavevectors": 6, "frequency_cm-1": 20, "speed_km_per_s": 2.5, "lifetime_ps": 12, "percent_of_heat": 2.2}, {"branch": 2, "at": "q = (1/5, 0, 1/5)", "equivalent_wavevectors": 6, "frequency_cm-1": 34, "speed_km_per_s": 3.3, "lifetime_ps": 8.3, "percent_of_heat": 2.2}, {"branch": 2, "at": "q = (0, 1/5, 1/5)", "equivalent_wavevectors": 6, "frequency_cm-1": 35, "speed_km_per_s": 3.5, "lifetime_ps": 7.4, "percent_of_heat": 2.1}], "heat_capacity_weighted_anharmonic_linewidth_percent_of_frequency": 5.4, "cubic_forces_at_classical_thermal_displacements_percent_of_harmonic": 22, "four_phonon_percent_of_heat_carrying_phonons_scattering": 13, "tunnelling_percent_of_conductivity": 27}, "ground_state": {"method": "r²SCAN", "program": "dft", "energy_above_hull_meV_per_atom": 30, "magnetic_order": "ferromagnetic", "kind_of_order_is_decided_in_this_method": false}, "notes_on_the_results": {"notes": ["The forces are those of the ferromagnetic state that was calculated, at 0 K. Its spins then have less symmetry than the crystal, so the fit averages the force constants over their domains, and misses the harmonic forces by 3.5%. Heat that the spins carry is left out, and so is their scattering of phonons. That scattering would lower the lattice's part, above all where the spins are disordered.", "The conductivity would be 12% higher without four-phonon scattering, and unchanged in the relaxation-time approximation.", "Our own correction for the longest sound waves, which phono3py's mesh samples poorly, gives 9% of the conductivity.", "At 600 K its phonons are strongly damped. Heat then also shifts their frequencies, which is left out, and can change the value by a third or more.", "A separate calculation of its harmonic spectrum, by frozen waves, found no imaginary mode at its own wavevectors.", "The remaining notes are on the crystal's structure and ground state.", "The magnetic order is undecided, since the lowest states are too close to rank with confidence.", "A distortion to a lower symmetry strains the crystal by up to 1.0% and shifts atoms by up to 0.03 Å, which is averaged out in the structure that is given."]}, "run_times": {"this_property": ["Drawing of randomly displaced supercells: 2 s on 4 vCPUs (AMD EPYC).", "r²SCAN single point, 68 runs (spin-polarised): from 66 s (66 atoms, 24 k-points) to 6.6 min (110 atoms, 36 k-points) on 16 vCPUs (AMD EPYC), summing to 2.6 h.", "phono3py and FourPhonon, phonon Boltzmann transport with three-phonon scattering and randomly sampled four-phonon processes, after a fit of force constants to given forces (22 atoms, 375 three-phonon q-points): 5.4 min on 16 vCPUs (AMD EPYC).", "Together these used 43 vCPU-hours."]}}